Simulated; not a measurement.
{"material": "amorphous Ge₀.₆Sc₀.₄O₁.₈ on GaN", "family": "amorphous insulators on GaN and silicon carbide", "design": {"channel": "GaN", "host": "Ge", "guest": "Sc", "share": 0.4, "nitrogen": 0}, "what": "band alignment of amorphous Ge₀.₆Sc₀.₄O₁.₈ on GaN(0001)", "method": "The line-up is the mean of 10 stacks in r²SCAN, and the insulator's edges are the median of 6 vibrating cells in dielectric-dependent PBE0. All were quenched with the learned potential PET-MAD. The channel's edges are HSE06's, with spin–orbit coupling. The code is our DFT code, but for the channel's lattice and spin–orbit shift and the permittivity, which are VASP's. The interfaces are abrupt, with no interlayer. A stack has a gap if r²SCAN gives it over 0.3 eV at its one k-point. The others are averaged in, and the barriers are unsound if they are the majority. The optical permittivity is from r²SCAN in VASP.", "check_against_measurements": {"summary": "Barriers for holes were compared with 18 photoemission values from three groups, mostly of simple oxides on GaN. A change of insulator within one group's values was 0.63 eV off, against 1.03 eV for predicting no change, but among the metal oxides alone it was hardly better than predicting no change. Barriers for electrons failed the same check (1.6 eV off, no better than no change), and oxynitrides, the interface's own dipole and the other properties are unchecked.", "properties": {"barrier for holes": {"bar": "missed, with an error in a change of 0.63 eV, where 0.5 was allowed and predicting no change gives 1.03", "least_change_taken_as_resolved": "0.65 eV"}}, "failed": {"barrier for electrons": "an error in a change of 1.63 eV, against a bar of 0.50 and 1.60 for predicting no change"}}, "known_limit": "Against 12 measured cases on GaN and SiC, ten of this method's conduction edges were within about 0.8 eV, as often high as low. MgO's was about 3 eV too low, and that of an oxide of Al and Ti 1.5 eV too high. So a change in the barrier for electrons between insulators was no better than predicting none.", "caveats": ["By our own rule, a cell is partly crystallised if its cations' strongest Bragg peak is over half a perfect crystal's. Glassy ones have 0.15 to 0.4 of it, and some lie between.", "The hybrid's gaps of these glasses can miss those of real films by about 2 eV either way. Silica's is 9.9 eV against a measured 8.9 (Afanas'ev and Stesmans, 2000), and MgO's barriers on GaN are 2.3 eV for holes and 0.1 for electrons, against a measured 1.2 and 2.8 (Supardan and colleagues, 2019)."], "percent_of_stacks_with_a_gap": 100.0, "channel_gap_ev": 3.154, "values": {"electron_barrier_ev": 1.558, "hole_barrier_ev": 1.396, "insulator_gap_ev": 6.108, "density_g_cm3": 3.742, "optical_permittivity": 3.105}, "standard_errors_of_sampling": {"electron_barrier_ev": 0.118, "hole_barrier_ev": 0.111, "insulator_gap_ev": 0.095, "density_g_cm3": 0.064, "optical_permittivity": 0.038}, "partly_crystallised_but_counted_with_the_rest": {"stacks": "0 of 10", "cells_of_the_glass": "0 of 6"}, "definitions": "The barrier for holes is the channel's valence edge less the insulator's, and that for electrons is the insulator's conduction edge less the channel's. By our own rule, the glass's valence edge passes over one filled level for every 20 anions, which in oxides usually puts it 0.2 to 0.7 eV under the highest, and with nitrogen can put it further. Its conduction edge passes over up to as many empty levels that are spread over fewer than ten atoms.", "run_times": ["r²SCAN and HSE06 on the channel's crystal in our DFT code (4 atoms): 11 s on 16 vCPUs (Intel Xeon).", "melt, quench and vibrations of the glass with PET-MAD, 6 runs (112 atoms): 1,187 to 1,273 s each on 4 vCPUs (Intel Xeon).", "r²SCAN relaxation of the glass in our DFT code, 6 runs (112 atoms): 120 to 561 s each on 16 vCPUs (AMD EPYC).", "levels of the glass in our DFT code, once with HSE06 and twice with dielectric-dependent PBE0, 6 runs (112 atoms): 342 to 912 s each on 16 vCPUs (AMD EPYC, Intel Xeon).", "melt and quench of the insulator on the channel with PET-MAD, 10 runs (289 atoms): 806 to 1,917 s each on 16 vCPUs (AMD EPYC, Intel Xeon).", "r²SCAN relaxation of the stack in our DFT code, 10 runs (379 atoms): 399 to 1,621 s each on 16 vCPUs (AMD EPYC, Intel Xeon)."]}